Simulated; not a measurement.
{"formula": "C13H9BrF5N", "space_group": "Pc", "property": "effective masses", "method": {"name": "r²SCAN+rVV10 without spin–orbit coupling or phonons, as the bare bands' conductivity masses, averaged over each edge's carriers at 300 K", "program": "The DFT code and BoltzTraP2 26.3.1"}, "notes": ["A carrier's mass is the harmonic mean over directions.", "The distance to the next band is the least at one k-point, among the states within 0.1 eV of the edge.", "A density-of-states mass gives the effective density of states at 300 K, and can lie under the conductivity mass where a band isn't parabolic.", "Values are capped at 50 mₑ. A heavier mass is only rough, and the interpolation's noise can make it far too light.", "Coordinates of k are in the reciprocal axes of the conventional cell.", "The remaining notes are on the crystal's structure and ground state.", "In a crystal of molecules, the gap in r²SCAN+rVV10 was typically 35 to 45% narrower than by G₀W₀ in our tests."], "structure": {"cell": {"a": 11.246, "b": 7.647, "c": 7.74, "beta": 100.54}, "sites": [["C", "2a", 0, 0.115, 0], ["C", "2a", 0.0149, 0.312, 0.7613], ["C", "2a", 0.1188, 0.1523, 0.0781], ["C", "2a", 0.1334, 0.3504, 0.8379], ["C", "2a", 0.1832, 0.2707, -0.0044], ["C", "2a", 0.3962, 0.2039, 0.9884], ["C", "2a", 0.5245, 0.2342, 0.0752], ["C", "2a", 0.5753, 0.1392, 0.2235], ["C", "2a", 0.6006, 0.349, 0.0083], ["C", "2a", 0.6949, 0.1581, 0.3045], ["C", "2a", 0.7212, 0.3687, 0.0858], ["C", "2a", 0.769, 0.2726, 0.2342], ["C", "2a", 0.9481, 0.1951, 0.8429], ["H", "2a", 0.1599, 0.0914, 0.2012], ["H", "2a", 0.1867, 0.4409, 0.7763], ["H", "2a", 0.3255, 0.4437, 0.0541], ["H", "2a", 0.324, 0.2887, 0.2088], ["H", "2a", 0.3718, 0.0667, -0.0006], ["H", "2a", 0.3817, 0.2406, 0.85], ["H", "2a", 0.8551, 0.1661, 0.7834], ["H", "2a", 0.9487, 0.0227, 0.0628], ["H", "2a", 0.9756, 0.3734, 0.6381], ["N", "2a", 0.309, 0.3097, 0.0724], ["Br", "2a", 0.3444, 0.2827, 0.4979], ["F", "2a", 0.5081, 0.0226, 0.2897], ["F", "2a", 0.5597, 0.4414, 0.8638], ["F", "2a", 0.7389, 0.0664, 0.4491], ["F", "2a", 0.7913, 0.4805, 0.0183], ["F", "2a", 0.8841, 0.2908, 0.3092]], "relaxed_in": "r²SCAN+rVV10", "starting_structure": "a measured one from the Crystallography Open Database"}, "values": {"electron_mass_mₑ": 3.3, "electron_masses_by_direction_mₑ": {"normal to the ab plane": 2.6, "along b": 2.8, "along a": 5.6}, "electron_density_of_states_mass_mₑ": 2.2, "effective_density_of_conduction_states_at_300_K_per_cm3": 8e+19, "conduction_bottom_at": "Γ", "distance_to_the_next_conduction_band_eV": 0.01, "hole_mass_mₑ": 29, "hole_masses_by_direction_mₑ": {"along c": 17, "along b": 22, "normal to the bc plane": "over 50"}, "hole_density_of_states_mass_mₑ": 17, "effective_density_of_valence_states_at_300_K_per_cm3": 1.8e+21, "valence_top_at": "zone-boundary point k = (0.5, 0, 0)", "distance_to_the_next_valence_band_eV": 0.0}, "ground_state": {"method": "r²SCAN+rVV10", "program": "dft", "energy_above_hull_meV_per_atom": 313, "magnetic_order": "none"}, "notes_on_the_results": {"notes": ["The valence band comes within 0.02 eV of its top at Γ too.", "Holes, whose edge lies at the zone-boundary point k = (0.5, 0, 0): 17.3 mₑ along c, 22.0 along b and 4300 normal to the bc plane, with a harmonic mean of 29.0. Their band comes within 0.02 eV of that edge at Γ, where the gap counts as direct. Their density-of-states mass, with all bands and valleys, is 17.2 mₑ. At the edge's own wavevector, the next band lies 0.12 eV lower. Among the states within 0.1 eV of the edge, that vertical distance falls to zero."], "on_the_method": {"known_error": "We have no test on crystals of molecules or on bands as narrow as its electrons' and holes', whose masses depend strongly on the functional, and whose real carriers often hop as small polarons."}}, "run_times": {"this_property": ["r²SCAN+rVV10 single point with band energies, 6 runs (58 atoms, 18 k-points): from 11 s (bands at 1 k-point) to 3.9 min (bands at 320 k-points) on 16 vCPUs, summing to 8.1 min.", "BoltzTraP2, band interpolation and Boltzmann transport (58 atoms, 10 bands, 467 irreducible k-points): 4 s on 4 vCPUs (AMD EPYC).", "Together these used 2.2 vCPU-hours."]}}